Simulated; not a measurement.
{"material": "amorphous Ge₆₉Nb₂₆Ti₅ oxide", "family": "optical oxide films and glasses", "design": {"base": "Ge", "second": "Nb", "second_percent": 26, "third": "Ti", "third_percent": 5, "fourth": null, "fourth_percent": 0}, "nominal_atomic_percent": {"Ge": 22.04, "Nb": 8.31, "O": 68.05, "Ti": 1.6}, "method": "One cell of this glass, which learned potentials quenched from the melt and DFT then relaxed. One cell's values scatter about the glass's. Springs kept the hot anions from pairing. So fast a quench leaves more disorder than a real glass has, and the composition may really crystallise or unmix. VASP then calculated the cells in r²SCAN+rVV10 at one k-point, without spin. A cell counts as relaxed if no force is over 0.15 eV/Å. A learned potential proposes how the ions follow a strain or a field, and directions in which it slides are pinned. That can leave one cell's modulus a fifth too high. The moduli are Voigt's averages, an upper bound. Neighbours are counted within 1.32 times the cation's usual distance to its three nearest anions, and their means are over the cations. The mean bond length averages each kind of bond's median. The formation energy is from the elements' crystals and molecules, whose runs had their own cutoff and k-meshes, with no correction. The electrons' responses are plain r²SCAN's. The spectrum is of independent electrons on a finer mesh, with the empty bands raised by HSE06's shift. Tauc's line is fitted where α is 30,000 to 200,000 per cm, and no gap is given where it ends well below the cells' lowest transitions. The index is at 633 nm, from ε∞ in a finite field, with that spectrum's dispersion.", "check_against_measurements": {"summary": "Against measurements on dense films and bulk glasses of oxides and oxynitrides, this method's mean error, and its root-mean-square error in a change, were: density 1% low and 5% (45 cases); Young's modulus 18% low and 21% (29 cases); index 1% high and 3% (34 cases); dielectric constant κ 3% low and 37% (76 cases); Tauc gap 13% low and 23% (31 cases, and 1 with no value). Over amorphous materials of all sorts, they were 1% high and 2% for 50 bond lengths, and 1% high and 13% for 53 coordination numbers. No formation energy or thermal conductivity was compared.", "properties": {"density": {"bar": "met", "least_change_taken_as_resolved": "12%"}, "Young's modulus": {"bar": "missed, with an error in a change of 21% (23% among films), against a bar of 11% and 64% for predicting no change", "least_change_taken_as_resolved": "26%"}, "refractive index": {"bar": "missed, with an error in a change of 4.1% among films, against a bar of 3.5% and 19% for predicting no change", "least_change_taken_as_resolved": "7%"}, "dielectric constant κ": {"bar": "missed, with an error in a change of 37% (45% among films), against a bar of 15% and 90% for predicting no change", "least_change_taken_as_resolved": "57%"}, "Tauc gap": {"bar": "missed, with an error in a change of 23%, against a bar of 9% and 39% for predicting no change", "least_change_taken_as_resolved": "26%"}, "mean bond length": {"bar": "missed, with an error in a change of 2.7% among films, against a bar of 2% and 22% for predicting no change", "least_change_taken_as_resolved": "4%"}, "mean coordination number": {"bar": "missed, with an error in a change of 13% (15% among films), against a bar of 10% and 69% for predicting no change", "least_change_taken_as_resolved": "17%"}}}, "atoms_in_the_cell": {"Ge": 21, "Nb": 8, "O": 66, "Ti": 2}, "density_g_per_cm3": 3.874, "youngs_modulus_gpa": 51.955, "mean_coordination": 4.355, "mean_bond_length_angstrom": 1.815, "formation_energy_ev_per_atom": -2.125, "bulk_modulus_gpa": 40.354, "shear_modulus_gpa": 20.209, "failures": [], "structure_from_the_learned_potential": {"cubic_cell_side_angstrom": 11.371, "positions_angstrom": {"Ge": [[4.296, 4.484, 9.99], [9.875, 4.176, 2.099], [4.966, 3.082, 3.932], [5.738, 8.36, 0.959], [2.126, 1.855, 4.352], [7.23, 2.431, 6.35], [1.264, 0.011, 1.854], [10.774, 10.369, 3.941], [1.733, 6.894, 4.836], [7.31, 1.383, 1.237], [5.037, 11.163, 0.004], [7.151, 3.708, 10.482], [9.494, 7.717, 7.979], [9.207, 1.693, 4.047], [7.92, 9.101, 3.445], [6.901, 9.0, 6.292], [6.353, 6.601, 9.924], [0.595, 6.639, 1.994], [0.689, 9.116, 6.66], [5.609, 0.118, 8.097], [8.568, 5.922, 3.99]], "Nb": [[3.317, 2.665, 1.187], [1.359, 2.774, 9.398], [6.463, 5.734, 6.584], [3.746, 5.716, 2.397], [10.579, 8.776, 10.933], [9.623, 4.148, 8.211], [1.968, 10.37, 9.87], [10.184, 1.36, 11.37]], "O": [[4.993, 6.92, 1.592], [3.588, 2.615, 4.899], [6.211, 0.08, 1.273], [6.308, 2.56, 4.888], [0.782, 8.759, 10.021], [7.271, 5.257, 4.896], [1.778, 2.674, 11.312], [0.856, 3.0, 4.381], [6.966, 6.579, 8.307], [10.64, 0.722, 4.139], [9.385, 9.934, 2.974], [11.173, 7.966, 7.612], [10.437, 3.498, 6.68], [2.0, 8.256, 5.899], [11.236, 0.981, 1.502], [7.712, 3.951, 7.133], [5.692, 3.521, 9.501], [2.744, 3.989, 2.44], [9.463, 5.955, 7.925], [5.073, 4.738, 3.386], [6.517, 8.098, 10.774], [6.032, 9.928, 7.456], [2.844, 3.966, 9.228], [4.642, 6.178, 9.818], [0.035, 4.98, 2.05], [1.865, 10.648, 0.411], [3.221, 6.593, 3.967], [1.555, 2.341, 7.514], [4.821, 2.234, 2.403], [8.4, 0.868, 11.309], [4.545, 9.602, 0.667], [8.636, 1.615, 5.677], [1.917, 0.504, 5.439], [7.285, 5.418, 10.839], [9.781, 3.111, 0.742], [1.21, 5.456, 5.668], [6.734, 1.363, 7.621], [11.273, 4.046, 9.167], [8.513, 8.659, 6.942], [8.481, 7.631, 4.145], [4.959, 4.919, 6.671], [9.323, 8.116, 9.686], [8.083, 1.315, 2.787], [6.046, 7.53, 5.964], [6.876, 2.976, 0.676], [2.313, 1.224, 2.631], [5.83, 0.018, 9.83], [11.024, 1.561, 9.787], [4.059, 0.568, 7.43], [2.108, 0.822, 9.321], [1.351, 10.36, 7.738], [8.588, 3.246, 9.584], [10.349, 10.529, 11.21], [10.865, 7.633, 1.039], [9.788, 3.317, 3.668], [7.122, 9.909, 4.789], [7.058, 8.834, 1.985], [2.211, 6.502, 1.409], [4.139, 4.229, 0.368], [10.875, 9.668, 5.51], [10.088, 5.598, 4.772], [0.851, 10.121, 2.975], [3.542, 9.772, 9.577], [0.572, 7.361, 3.589], [3.912, 1.113, 0.168], [8.604, 5.362, 2.312]], "Ti": [[2.282, 0.7, 7.25], [11.259, 4.281, 5.215]]}}, "structure_relaxed_by_dft": {"cubic_cell_side_angstrom": 11.36, "positions_angstrom": {"Ge": [[4.322, 4.456, 9.954], [9.857, 4.17, 2.073], [4.964, 3.084, 3.944], [5.747, 8.338, 0.951], [2.114, 1.867, 4.341], [7.229, 2.428, 6.365], [1.236, 0.035, 1.847], [10.763, 10.364, 3.939], [1.736, 6.889, 4.842], [7.264, 1.363, 1.262], [5.006, 11.122, 11.347], [7.176, 3.659, 10.47], [9.428, 7.707, 7.976], [9.191, 1.694, 4.043], [7.907, 9.097, 3.453], [6.851, 8.992, 6.287], [6.406, 6.586, 9.895], [0.595, 6.634, 1.995], [0.664, 9.115, 6.667], [5.587, 0.125, 8.102], [8.575, 5.925, 3.982]], "Nb": [[3.334, 2.664, 1.182], [1.352, 2.776, 9.408], [6.47, 5.714, 6.571], [3.759, 5.711, 2.395], [10.572, 8.775, 10.912], [9.636, 4.136, 8.216], [1.954, 10.375, 9.866], [10.142, 1.333, 11.337]], "O": [[5.014, 6.884, 1.559], [3.573, 2.622, 4.904], [6.171, 0.048, 1.279], [6.301, 2.545, 4.901], [0.783, 8.746, 9.998], [7.287, 5.232, 4.889], [1.778, 2.684, 11.307], [0.829, 3.002, 4.344], [7.027, 6.609, 8.274], [10.634, 0.729, 4.147], [9.378, 9.916, 2.967], [11.114, 7.968, 7.6], [10.427, 3.477, 6.684], [1.985, 8.259, 5.904], [11.188, 0.999, 1.511], [7.705, 3.952, 7.156], [5.708, 3.458, 9.496], [2.766, 3.984, 2.447], [9.479, 5.94, 7.922], [5.083, 4.74, 3.39], [6.535, 8.086, 10.755], [5.937, 9.912, 7.432], [2.86, 3.945, 9.2], [4.695, 6.147, 9.766], [0.037, 4.97, 2.024], [1.868, 10.675, 0.409], [3.225, 6.584, 3.969], [1.525, 2.354, 7.497], [4.842, 2.23, 2.41], [8.352, 0.851, 11.307], [4.526, 9.557, 0.669], [8.635, 1.62, 5.684], [1.9, 0.509, 5.425], [7.349, 5.384, 10.78], [9.747, 3.102, 0.72], [1.237, 5.438, 5.677], [6.745, 1.339, 7.624], [11.272, 4.07, 9.185], [8.469, 8.705, 6.958], [8.469, 7.635, 4.184], [4.981, 4.871, 6.672], [9.299, 8.101, 9.694], [8.051, 1.263, 2.807], [6.02, 7.505, 5.95], [6.883, 2.978, 0.7], [2.302, 1.246, 2.619], [5.848, 0.034, 9.831], [11.005, 1.585, 9.766], [4.038, 0.621, 7.456], [2.076, 0.843, 9.33], [1.334, 10.368, 7.736], [8.607, 3.177, 9.562], [10.377, 10.556, 11.138], [10.874, 7.649, 1.039], [9.746, 3.324, 3.648], [7.083, 9.907, 4.782], [7.077, 8.799, 1.975], [2.22, 6.49, 1.416], [4.159, 4.214, 0.354], [10.843, 9.679, 5.519], [10.095, 5.595, 4.774], [0.854, 10.119, 2.97], [3.569, 9.856, 9.596], [0.562, 7.352, 3.6], [3.911, 1.117, 0.16], [8.612, 5.396, 2.292]], "Ti": [[2.26, 0.724, 7.235], [11.259, 4.28, 5.229]]}}, "run_times": ["melt and quench on the learned potential PET-MAD-S 1.6 (with VASP's single points, to correct its pressure), 6 runs (97 to 100 atoms): 8,097 to 15,372 s each on 4 vCPUs (AMD EPYC).", "r²SCAN+rVV10 relaxation in VASP, 6 runs (97 to 100 atoms): 1,134 to 4,943 s each on 16 vCPUs (AMD EPYC, Intel Xeon).", "r²SCAN response to a field in VASP, 4 runs (97 to 100 atoms): 2,733 to 4,540 s each on 16 vCPUs (AMD EPYC).", "r²SCAN+rVV10 force constants in VASP, 4 runs (97 to 100 atoms): 1,445 to 2,541 s each on 16 vCPUs (AMD EPYC).", "r²SCAN+rVV10 elastic constants in VASP, 6 runs (97 to 100 atoms): 2,150 to 4,508 s each on 16 vCPUs (AMD EPYC).", "HSE06 levels in VASP, 4 runs (97 to 100 atoms): 334 to 437 s each on 16 vCPUs (AMD EPYC).", "r²SCAN optical spectrum in VASP, 4 runs (97 to 100 atoms): 1,069 to 1,325 s each on 16 vCPUs (AMD EPYC).", "r²SCAN response to a field in VASP (again, by damped steps, as the Born charges had missed their sum rule), 2 runs (97 to 100 atoms): 5,067 to 5,975 s each on 16 vCPUs (AMD EPYC)."]}